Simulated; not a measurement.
{"formula": "Ba7Bi2AsO2", "space_group": "I4/mmm", "property": "Bader charges", "method": {"name": "r²SCAN+rVV10, with Bader's analysis of the density", "program": "our DFT code", "known_error": "In our tests on over 100 crystals, our DFT code's and VASP's mean charges of an element differed by 0.01 e in the median, and by about 0.3 e at most, in perchlorates, where our DFT code's match a calculation with all the electrons."}, "notes": ["Sites are numbered by element in the order of the structure's list, and are given only where an element's atoms differ by 0.05 e or more.", "A Bader charge is not an oxidation state: in a salt it's usually smaller, and in an alloy it also counts how the atoms share the space.", "Our own script averages the atoms' charges, and gives any maximum of the density on a bond between two like atoms of a non-metal or metalloid to those atoms.", "Electrons between the atoms, as in an electride, count as an atom's unless the density has a maximum there.", "The values leave out spin–orbit coupling."], "values": {"mean_charges_e": {"Ba": 1.24, "Bi": -1.86, "As": -1.98, "O": -1.49}, "charges_of_unlike_sites_e": {"Ba1": 1.2, "Ba2": 1.3, "Ba3": 1.22}, "mean_basin_volumes_Å3": {"Ba": 29.1, "Bi": 60.1, "As": 47.5, "O": 15.9}}, "structure": {"cell": {"a": 5.301, "c": 28.713}, "sites": [["Ba", "2a", 0, 0, 0], ["Ba", "4e", 0, 0, 0.1986], ["Ba", "8g", 0, 0.5, 0.0915], ["Bi", "4e", 0, 0, 0.3222], ["As", "2b", 0, 0, 0.5], ["O", "4e", 0, 0, 0.0928]], "relaxed_in": "r²SCAN+rVV10", "starting_structure": "a calculated one from the Alexandria database"}, "ground_state": {"method": "r²SCAN+rVV10", "program": "our DFT code", "energy_above_hull_meV_per_atom": 51, "magnetic_order": "none"}, "notes_on_the_results": {"notes": ["The remaining notes are on the crystal's structure and ground state.", "The ground state's Fermi level lies about 0.7 eV above a gap of about 0.8 eV, with 1 electron between them for every 12 atoms."]}, "run_times": {"this_property": ["Our DFT code, r²SCAN+rVV10 single point with Bader charges (12 atoms, 256 k-points): 17 s on 16 vCPUs (Intel Xeon)."]}}